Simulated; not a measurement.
{"formula": "YNiSn", "space_group": "P-62m", "property": "relaxed structure and formation energy", "method": {"name": "r²SCAN", "program": "dft", "known_error": "On alloys and other crystals with few anions or none in our tests, it missed measured formation enthalpies by 0.05 eV per atom and volumes by 1.5% on average. Its competing phases and elements may have used one too. Put on one zero, their energies agreed within 0.13 meV per atom in nine of ten, but about one magnetic run in fifty ended in another state."}, "notes": ["A learned potential took the relaxation's first steps, and DFT finished it. No distortion of lower symmetry was looked for, except any that an order of spins or orbitals brings, so the crystal may be unstable against one.", "The values with spin–orbit coupling rest on a further run, with no atom moved. All the others leave it out.", "The hull is built from a list of measured and predicted phases of these elements, in the same method. Most of those were relaxed by a learned potential and then loosely by DFT, which in a few left the potential's cell as it was.", "In our tests the cohesive energies of 22 transition metals missed by 0.4 eV per atom on average, and a compound carries its elements' errors in proportion.", "The states at the Fermi level are averaged over about 0.1 eV.", "A label such as Ni1 counts that element's sites, in the structure's order.", "r²SCAN puts grey tin, the reference for Sn, about 0.1 eV per atom too far below white tin, the metal (against the real difference in Mehl et al., arXiv:2010.07168). So a metal's formation energy can be about 0.1 eV too high for each Sn atom, as our fit to measured intermetallics also finds, with a wide scatter. That changes its energy above the hull only where elemental Sn is a competing phase."], "values": {"formation_energy_eV_per_atom": -0.683, "energy_above_hull_meV_per_atom": 25, "cohesive_energy_eV_per_atom": 4.69, "band_gap_eV": 0.0, "states_at_fermi_level_per_eV_per_atom": 0.36, "unenhanced_sommerfeld_coefficient_mJ_per_K2_per_mol_of_atoms": 0.84, "density_g_per_cm3": 7.43, "volume_Å3_per_atom": 19.84, "magnetic_order": "none", "formation_energy_with_spin_orbit_eV_per_atom": -0.683, "band_gap_with_spin_orbit_eV": 0.0, "states_at_fermi_level_with_spin_orbit_per_eV_per_atom": 0.36, "dimensions_of_bonding": 3, "is_polar": false, "nearest_neighbours_Å": {"Ni–Sn": 2.7, "Y–Ni": 2.95}, "neighbours": {"Y": "5 Ni at 2.95 Å and 6 Sn (2 at 3.13 and 4 at 3.25 Å)", "Ni1": "6 Sn at 2.70 Å and 3 Y at 2.95 Å", "Ni2": "3 Sn at 2.74 Å and 6 Y at 2.95 Å", "Sn": "4 Ni (2 at 2.70 and 2 at 2.74 Å), 6 Y (2 at 3.13 and 4 at 3.25 Å) and 2 Sn at 3.21 Å"}, "shortest_distances_of_other_pairs_Å": {"Y–Y": 3.8, "Ni–Ni": 3.93}, "lowest_mixture_of_other_formulas": [{"formula": "Y3Ni2Sn3", "space_group": "Cmcm", "share_of_atoms": 0.821, "formation_energy_eV_per_atom": -0.742, "structure_is_from": "Alexandria"}, {"formula": "YNi5Sn", "space_group": "P6_3/mmc", "share_of_atoms": 0.179, "formation_energy_eV_per_atom": -0.329, "structure_is_by_analogy": true}], "energy_above_that_mixture_meV_per_atom": -15}, "measured": ["Measured on YNiSn (Pnma): volume 20.30 Å³/atom (diffraction).", "Measured on YNiSn (Pnma): volume 20.23 Å³/atom (diffraction)."], "structure": {"cell": {"a": 7.243, "c": 3.93}, "sites": [["Y", "3f", 0.4078, 0, 0], ["Ni", "1a", 0, 0, 0], ["Ni", "2d", "1/3", "2/3", 0.5], ["Sn", "3g", 0.7442, 0, 0.5]], "relaxed_in": "r²SCAN", "before_relaxation": {"source": "a calculated one from the Materials Cloud three-dimensional crystals database, as copied in the data set Massive Atomic Diversity", "space_group": "P-62m", "cell": {"a": 7.185, "c": 3.88}, "sites": [["Y", "3f", 0.4084, 0, 0], ["Ni", "1a", 0, 0, 0], ["Ni", "2d", "1/3", "2/3", 0.5], ["Sn", "3g", 0.744, 0, 0.5]]}}, "notes_on_the_results": {"notes": ["The formation energy is relative to hcp Y (ferromagnetic in r²SCAN, unlike the real metal; the moments lower it by about 40 meV per atom), ferromagnetic fcc Ni and grey Sn.", "The crystal lies 25 meV per atom above another structure of this formula, a measured one (COD 1523634) in space group Pnma. That structure has a formation energy of −0.708 eV per atom and 20.2 Å³ per atom, and is listed with 12 atoms in its primitive cell. On its own mesh of k-points, that structure's gap is zero in r²SCAN.", "The relaxed crystal is itself among the listed phases, one built by analogy with a form of ScNiSn.", "No lower state came from starting with parallel or opposed spins."]}, "run_times": {"relaxation_and_ground_state": ["r²SCAN single point, 10 runs (9 atoms): from 7 s (225 k-points, light settings) to 22 s (225 k-points, spin-polarised, light settings) on 4 vCPUs (AMD EPYC), summing to 2.5 min.", "r²SCAN single point, 3 runs (18 atoms, spin-polarised, light settings): from 16 s (5×5×5 k-mesh) to 50 s (162 k-points) on 16 vCPUs (AMD EPYC), summing to 89 s.", "r²SCAN relaxation (9 atoms, 250 k-points, 4 steps): 14 s on 4 vCPUs (AMD EPYC).", "r²SCAN relaxation (9 atoms, 637 k-points, 4 steps): 16 s on 16 vCPUs (AMD EPYC).", "r²SCAN single point with band energies (9 atoms, 360 k-points, bands at 128 k-points): 13 s on 16 vCPUs (AMD EPYC).", "r²SCAN single point with density of states (9 atoms, 128 k-points, 1,024-point k-mesh for the density of states): 13 s on 4 vCPUs (AMD EPYC).", "r²SCAN+SOC single point with density of states (9 atoms, 128 k-points, 1,024-point k-mesh for the density of states): 31 s on 16 vCPUs (AMD EPYC).", "Together these used 52 vCPU-minutes."]}}